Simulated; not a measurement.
{"formula": "BaAl2Si2", "space_group": "Pnma", "property": "optical response and colour of a metal", "method": {"name": "r²SCAN", "program": "dft", "known_error": "In our tests on 21 metals, its reflectance near 633 nm missed the measured one by 4 percentage points in the median, but by 19 to 28 in copper, TiN and AuAl₂, and in an earlier test by 38 in VN."}, "notes": ["The spectrum is that of independent particles, without local fields or spin–orbit coupling. The free electrons' damping isn't calculated, but taken as 0.1 eV. The transitions between bands are smeared by 0.1 eV, and their lifetimes, which would smooth peaks and dips, are left out.", "A reflectance is a flat surface's at normal incidence, and the colour is that of its mirror reflection in daylight. They and ε are means over polarisations. The film is free-standing and has that mean ε, and the sunlight is AM1.5G. The sphere is far smaller than the wavelength, and a value for a range is a mean over photon energy."], "caution": "Some of these results are doubtful; see the notes after them.", "structure": {"cell": {"a": 10.155, "b": 4.235, "c": 10.898}, "sites": [["Ba", "4c", 0.2477, 0.25, 0.1751], ["Al", "4c", 0.0408, 0.25, 0.8824], ["Al", "4c", 0.1005, 0.25, 0.4528], ["Si", "4c", 0.3539, 0.25, 0.4589], ["Si", "4c", 0.477, 0.25, 0.844]], "relaxed_in": "r²SCAN", "starting_structure": "a measured one from the Crystallography Open Database"}, "values": {"unscreened_plasma_energy_of_free_electrons_eV": null, "polarisation_of_plasmon_and_onset": "none, as they are those of the mean ε", "lowest_plasmon_eV": null, "interband_onset_eV": null, "reflectance_percent": {"450 nm": 55, "550 nm": 54, "633 nm": 51, "650 nm": 50}, "permittivity_at_633_nm": {"ε1": 28, "ε2": 17}, "interband_ε2": {"0.5 eV": 4.8, "0.75 eV": 3.1, "1 eV": 3.6, "1.25 eV": 4.9, "1.5 eV": 7.4, "2 eV": 19, "3 eV": 28, "5 eV": 7.6}, "colour_CIELAB": {"L*": 78, "a*": -1, "b*": -2, "C*": 2}, "sunlight_absorbed_by_an_opaque_piece_percent": 53, "daylight_through_a_10_nm_film_percent": 15, "width_of_hyperbolic_range_eV": 0.0, "absorption_of_a_small_sphere_in_water_um2_per_um3": {"400 to 700 nm": 6.6, "700 to 1350 nm": 1.3}, "mean_interband_ε2_from_800_to_2500_nm": 4.4}, "ground_state": {"method": "r²SCAN", "program": "dft", "energy_above_hull_meV_per_atom": 0, "magnetic_order": "none"}, "notes_on_the_results": {"notes": ["In this method it is a semimetal, whose few free carriers depend on how the Fermi level is smeared. Their plasma energy comes out about 1.0 eV (0.9 along a, 1.3 along b and 0.6 along c), which is too rough to count as a value, and the plasmon gets none either.", "Up to 8 eV, the mean ε₂ of the transitions between bands has a local peak of 29 at 2.9 eV. It is already over 1 at 0.3 eV, the lowest energy that is looked at, so no onset is given.", "At 633 nm, depending on the polarisation, it reflects 51% along a, 47% along b and 54% along c, a contrast of 6 points by the unrounded values.", "The absorption of a small sphere of it in water has no strong, clear peak between 0.5 and 5 eV, but rises to 59 μm² per μm³ by 5 eV. The sphere's plasmon needs ε₁ near −3.5 and a small ε₂.", "From 2.94 eV to 3.10 eV, ε₁ is negative for one polarisation and positive for another, and that is the widest of several such stretches. But to count as hyperbolic it has to be larger in size than ε₂ in both, and no such range is 0.05 eV wide. Within that stretch it comes nearest at 3.02 eV, where ε is −1.7 + 23i along a, 2.8 + 32i along b and −2.5 + 27i along c."]}, "run_times": {"this_property": ["r²SCAN single point with independent-particle optics (20 atoms, 126 k-points, 151 empty bands): 11 min on 16 vCPUs (AMD EPYC)."]}}